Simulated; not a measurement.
{"formula": "AgBi2F8", "space_group": "C2/m", "property": "phonon spectrum", "method": {"name": "harmonic phonons by finite displacements in r²SCAN", "program": "Our DFT code for the forces and phonopy 4.13 for the interpolation, with our own scripts for the force constants and sums", "known_error": "In our tests of r²SCAN, 11 of 136 crystals with a measured structure had an imaginary mode, and in 7 crystals whose lowest mode was at 20i to 73i cm⁻¹, VASP's lay within 9 cm⁻¹ of it."}, "notes": ["The force constants are from frozen waves at 8 distinct wavevectors, on a superlattice that is at least 7 Å across.", "Its magnetic state has less symmetry than its space group, as has any distortion that comes with it, which can split modes, and where it makes two kinds of one named point, the softer is listed.", "The LO–TO splitting is from Born charges and ε∞ found by perturbation theory in our DFT code with PBEsol+U, on the crystal as relaxed in PBEsol+U, with a U of 5 eV on Ag, so the longitudinal modes and the highest frequency are less sure than the rest.", "The optical frequencies at Γ are without the shift of the longitudinal modes.", "The zone's boundary is listed only where a wave doubles the cell.", "A negative frequency is an imaginary one.", "Wavevectors q are in the reciprocal axes of the conventional cell.", "The vibrations are calculated without spin–orbit coupling, which can shift them with such heavy atoms.", "The remaining notes are on the crystal's structure and ground state.", "r²SCAN can choose the wrong magnetic order, or give one to a crystal that really has none."], "caution": "Some of these results are doubtful; see the notes after them.", "structure": {"cell": {"a": 14.717, "b": 3.631, "c": 5.823, "beta": 108.34}, "sites": [["Ag", "2a", 0, 0, 0], ["Bi", "4i", 0.3238, 0, 0.3122], ["F", "4i", 0.0943, 0, 0.4738], ["F", "4i", 0.1776, 0, 0.9681], ["F", "4i", 0.2857, 0, 0.6688], ["F", "4i", 0.4677, 0, 0.1726]], "relaxed_in": "r²SCAN", "starting_structure": "a calculated one from the Alexandria database"}, "values": {"has_imaginary_modes": true, "most_imaginary_frequency_cm-1": -50, "most_imaginary_at": "q = (1, 0, 1/2)", "highest_frequency_cm-1": 438, "optical_frequencies_at_gamma_cm-1": [31, 59, 65, 79, 95, 104, 104, 123, 127, 152, 170, 187, 190, 211, 222, 244, 248, 276, 277, 279, 283, 285, 300, 301, 311, 316, 332, 350, 376, 417], "highest_longitudinal_frequency_at_gamma_cm-1": 438, "frequencies_at_zone_boundary_cm-1": {"q = (1, 0, 1/2)": [-50, 35, 39, 40, 55, 58, 73, 90, 110, 112, 125, 149, 159, 183, 188, 193, 228, 232, 232, 244, 258, 271, 278, 289, 291, 306, 314, 324, 346, 352, 369, 392, 418], "q = (0, 0, 1/2)": [-28, 34, 44, 50, 57, 60, 72, 82, 102, 126, 135, 146, 160, 167, 171, 193, 230, 234, 244, 245, 255, 272, 282, 290, 299, 313, 314, 316, 344, 352, 367, 392, 425], "q = (1, 0, 0)": [-12, 35, 39, 51, 59, 69, 73, 79, 95, 100, 122, 141, 148, 172, 204, 204, 220, 239, 251, 259, 260, 277, 279, 280, 299, 299, 309, 314, 337, 346, 371, 373, 429], "q = (1/2, 1/2, 0)": [55, 65, 71, 75, 80, 112, 115, 119, 149, 150, 153, 165, 169, 172, 184, 193, 194, 204, 213, 231, 242, 251, 261, 279, 283, 283, 304, 322, 323, 336, 339, 396, 406], "q = (1/2, 1/2, 1/2)": [57, 62, 67, 70, 83, 108, 112, 127, 131, 152, 154, 163, 167, 174, 179, 199, 204, 209, 216, 217, 234, 238, 248, 272, 286, 288, 309, 309, 325, 333, 339, 411, 413]}, "dispersion_cm-1": {"(ζ, 0, 0)": {"ζ = 0": [0, 0, 0, 31, 59, 71, 79, 95, 104, 104, 123, 127, 152, 181, 187, 211, 222, 230, 247, 248, 276, 277, 279, 283, 296, 301, 306, 311, 332, 350, 350, 376, 432], "ζ = 1/2*": [-4, 22, 33, 35, 63, 66, 76, 89, 100, 101, 119, 139, 148, 178, 194, 208, 221, 235, 249, 253, 269, 277, 277, 282, 298, 300, 310, 310, 334, 347, 359, 377, 431], "ζ = 1": [-12, 35, 39, 51, 59, 69, 73, 79, 95, 100, 122, 141, 148, 172, 204, 204, 220, 239, 251, 259, 260, 277, 279, 280, 299, 299, 309, 314, 337, 346, 371, 373, 429]}, "(0, ζ, 0)": {"ζ = 0": [0, 0, 0, 31, 65, 75, 79, 95, 104, 123, 127, 152, 170, 187, 190, 211, 211, 222, 244, 265, 277, 279, 283, 285, 291, 300, 311, 316, 332, 350, 373, 376, 417], "ζ = 1/2*": [55, 65, 70, 77, 79, 109, 115, 123, 149, 150, 153, 156, 173, 177, 183, 193, 195, 198, 219, 229, 243, 251, 260, 279, 282, 283, 306, 315, 331, 335, 337, 397, 406], "ζ = 5/6*": [-62, 33, 51, 53, 84, 87, 92, 94, 116, 125, 141, 149, 160, 168, 180, 207, 212, 235, 239, 245, 254, 274, 279, 290, 295, 304, 315, 333, 336, 344, 354, 375, 415], "ζ = 1": [-12, 35, 39, 51, 59, 69, 73, 79, 95, 100, 122, 141, 148, 172, 204, 204, 220, 239, 251, 259, 260, 277, 279, 280, 299, 299, 309, 314, 337, 346, 371, 373, 429]}, "(0, 0, ζ)": {"ζ = 0": [0, 0, 0, 31, 59, 65, 79, 95, 104, 104, 127, 136, 152, 175, 187, 211, 222, 244, 248, 276, 277, 279, 281, 283, 298, 301, 301, 311, 332, 350, 361, 376, 426], "ζ = 1/4*": [-22, 24, 33, 47, 57, 59, 74, 86, 105, 125, 125, 135, 147, 173, 190, 202, 222, 236, 241, 255, 275, 275, 284, 288, 299, 304, 305, 316, 341, 349, 368, 381, 427], "ζ = 1/2": [-28, 34, 44, 50, 57, 60, 72, 82, 102, 126, 135, 146, 160, 167, 171, 193, 230, 234, 244, 245, 255, 272, 282, 290, 299, 313, 314, 316, 344, 352, 367, 392, 425]}}, "density_of_states": {"bin_width_cm-1": 25, "percent_of_modes": [0, 3, 9, 6, 7, 7, 7, 7, 6, 8, 7, 7, 7, 7, 3, 2, 3, 0], "percent_imaginary": 1.9}, "mean_frequency_cm-1": null, "zero_point_energy_meV_per_atom": null, "vibrational_entropy_J_per_K_mol_atoms": null, "isochoric_heat_capacity_J_per_K_mol_atoms": null}, "ground_state": {"method": "r²SCAN", "program": "our DFT code", "energy_above_hull_meV_per_atom": 49, "magnetic_order": "antiferromagnetic"}, "notes_on_the_results": {"notes": ["There are imaginary modes at 3 of the 8 wavevectors that were calculated. The lowest calculated mode is 50i cm⁻¹ at q = (1, 0, 1/2). It has 71% of its kinetic energy on F and 29% on Bi, and moves the atoms mostly along b. F moves furthest. So the crystal would distort at 0 K, unless zero-point motion prevents it. Heat can make such a structure stable, which harmonic phonons can't show. The interpolation between the waves goes down to 70i cm⁻¹, which may be its own error.", "The sums over the modes don't count as values, since they need every mode to be real. With every imaginary mode, which is 1.9% of all, taken as a real one of the same size, the sums over the zone give a mean frequency of 208 cm⁻¹, a zero-point energy of 38.7 meV per atom, and at 298 K an entropy of 30.4 and a heat capacity of 22.6 J/(K·mol of atoms).", "The forces are those of its calculated antiferromagnetic order at 0 K.", "The dispersion's lines are in the reciprocal axes of the conventional cell, and run from Γ up to the wave that doubles the primitive cell. A point with * is interpolated, which is least sure for the lowest branches, and can make a real mode imaginary. At ζ = 0 the longitudinal modes have their shift for that direction. On a superlattice under 10 Å across, a low mode with * can be off by half or more, as one was in our test of HfVGe. A mode with * that lies below the lowest calculated one may be the interpolation's own error. The moments make some equivalent directions unlike. Each line is only one of those, and its indices don't say which. Here the interpolation may well make the lowest modes too soft.", "The remaining notes are on the crystal's structure and ground state.", "Without a U, the gap in r²SCAN of a compound with moments on an open d shell can be several times too narrow."]}, "run_times": {"this_property": ["Our DFT code, r²SCAN single point, 163 runs (spin-polarised): from 51 s (22 atoms, 216 k-points) to 4.3 min (44 atoms, 108 k-points) on 16 vCPUs (AMD EPYC), summing to 6.8 h.", "Our DFT code, PBEsol+U single point, 4 runs (22 atoms, spin-polarised): from 12 s (24 k-points, light settings) to 26 s (36 k-points) on 4 vCPUs (AMD EPYC), summing to 74 s.", "Our DFT code, PBEsol+U single point, 2 runs (22 atoms, spin-polarised): 25 s (144 k-points) and 27 s (192 k-points) on 16 vCPUs (AMD EPYC).", "Our DFT code, PBEsol+U search for the lowest filling of the orbitals, 2 runs (22 atoms, 12 k-points, spin-polarised, light settings): 8 to 13 s each on 4 vCPUs (AMD EPYC).", "Our DFT code, PBEsol+U relaxation (22 atoms, 75 k-points, spin-polarised, 6 steps): 19 s on 16 vCPUs (AMD EPYC).", "Our DFT code, PBEsol+U single point with band energies, 2 runs (22 atoms, 144 k-points, spin-polarised): 32 s (bands at 248 k-points) and 42 s (bands at 75 k-points) on 16 vCPUs (AMD EPYC).", "Our DFT code, PBEsol+U DFPT permittivity and Born charges with their ground state (22 atoms, 144 k-points, further k-points of its own for the field's response, spin-polarised): 2.5 min on 16 vCPUs (AMD EPYC).", "phonopy, phonon spectrum and thermal properties from given force constants (11 atoms): 6 s on 4 vCPUs (AMD EPYC).", "phonopy, phonon density of states from given force constants (11 atoms): 8 s on 4 vCPUs (Intel Xeon).", "phonopy, phonon dispersion from given force constants (11 atoms): 2 s on 4 vCPUs (AMD EPYC).", "Together these used 110 vCPU-hours."]}}